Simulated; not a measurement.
{"formula": "Co4Rh", "space_group": "I4/m", "property": "orbital make-up of the electronic states", "method": {"name": "r²SCAN, with Löwdin's projections of the states", "program": "our DFT code", "known_error": "In our tests on 61 crystals, our DFT code and VASP agreed within 0.05 eV on a centre and 1 point on a share nine times in ten, but another choice of orbitals often changes a share by 10 to 60% of itself, and typically moves a centre by 0.1 eV, or by 0.3 for an early metal's d and 0.7 for a metal's p."}, "notes": ["Our DFT code projects the states on free atoms' orbitals, made orthogonal by Löwdin's method, and our own script averages over energy, so counts and shares are approximate.", "A shell's centre is the mean energy of the middle 80% of its filled states, over all its element's atoms, and its marks are the means around their 10% and 90% points. Its count includes its share of the bonds, so a formally empty shell has one too.", "Energies are from the Fermi level, and states are counted down to −12 eV. A shell may have gaps between its marks, so its centre is a mean and needn't be a level. Weight in a distant band can pull a mark far out, and the centre too.", "Densities of states are of both spins, and are converged to about 5%, except beside narrow peaks and in dips. Those at the Fermi level are averaged over about 0.1 eV, so beside a steep edge they take in its tail.", "The rest of the states lies in shells that aren't named, such as most elements' outer s, or in no orbital, as between the atoms. Most metals' empty p shells aren't projected on, so their neighbours' counts and shares take in part of that weight.", "The remaining notes are on the crystal's structure and ground state.", "r²SCAN puts the magnetic metals Cr, Fe and Co too low in energy beside many of their compounds, so one that has been made can seem unstable, most of all where that element is among its competing phases.", "r²SCAN can give a metal moments that are too large, or that the real one lacks, and can choose the wrong order."], "caution": "The crystal's structure or ground state is in some doubt; see the notes after the results.", "values": {"filled_shells": {"Co 3d": {"electrons_per_atom": 7.7, "centre_eV": -2.94, "lower_mark_eV": -5.1, "upper_mark_eV": -1.0}, "Rh 4d": {"electrons_per_atom": 8.4, "centre_eV": -3.33, "lower_mark_eV": -5.6, "upper_mark_eV": -1.0}}, "states_at_the_fermi_level_per_eV_per_atom": 0.75, "mean_states_per_eV_per_atom_in_ranges_from_the_fermi_level": {"−1.5 to 0 eV": 1.14, "−0.3 to 0 eV": 0.71, "0 to 0.3 eV": 0.88, "0 to 1.5 eV": 1.17}, "shares_at_the_fermi_level_percent": {"Co 3d": 72, "Rh 4d": 16, "the rest": 12}, "states_at_the_fermi_level_per_eV_per_atom_of_its_element": {"Co 3d": 0.67, "Rh 4d": 0.59}}, "structure": {"cell": {"a": 5.705, "c": 3.578}, "sites": [["Co", "8h", 0.1953, 0.4019, 0], ["Rh", "2a", 0, 0, 0]], "relaxed_in": "r²SCAN", "starting_structure": "a calculated one from the Alexandria database"}, "ground_state": {"method": "r²SCAN", "program": "our DFT code", "energy_above_hull_meV_per_atom": 25, "magnetic_order": "ferromagnetic"}, "notes_on_the_results": {"notes": ["Within 1.5 eV of the Fermi level the density of states, per eV and atom and averaged over about 0.1 eV, is highest (2.03) at −1.25 eV. Within 1.5 eV of the Fermi level it is lowest (0.64) at −0.50 eV.", "The remaining notes are on the crystal's structure and ground state.", "The ground state leaves out spin–orbit coupling, which is strong on Rh, and can change or remove the moments, and with them the order and any gap."]}, "run_times": {"this_property": ["Our DFT code, r²SCAN single point with density of states (5 atoms, 12×12×12 k-mesh, 22×22×22 k-mesh for the density of states, spin-polarised): 56 s on 16 vCPUs (AMD EPYC)."]}}